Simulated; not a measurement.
{"formula": "Ca4Y3ScTe8", "space_group": "R-3m", "property": "plasma frequency and Fermi velocity", "method": {"name": "r²SCAN+rVV10", "program": "The DFT code and BoltzTraP2 26.3.1", "known_error": "In our tests on 28 metals, its plasma frequencies missed the measured ones by 13% in the median and were mostly too high, most of all in the magnets Fe and FeSn, at 1.7 and 2.6 times the measured."}, "notes": ["BoltzTraP2 interpolated the bands from 891 irreducible k-points. The sums over the Fermi surface are at 300 K, without spin–orbit coupling. The plasma frequency is Drude's, unscreened. All electrons are taken to have one mean free path λ, which isn't calculated. Correlations that make electrons heavier are left out.", "These are the figures of the magnetic order that is given, and can change much with that order."], "caution": "The crystal's structure or ground state is in some doubt; see the notes after the results.", "structure": {"cell": {"a": 8.696, "c": 21.72}, "sites": [["Ca", "3a", 0, 0, 0], ["Ca", "9e", 0.5, 0, 0], ["Y", "9d", 0.5, 0, 0.5], ["Sc", "3b", 0, 0, 0.5], ["Te", "6c", 0, 0, 0.2489], ["Te", "18h", 0.1634, 0.8366, 0.5806]], "relaxed_in": "r²SCAN+rVV10", "starting_structure": "a calculated one from the Alexandria database"}, "values": {"plasma_frequency_eV": 3.54, "rms_fermi_velocity_1e5_m_per_s": 5.65, "resistivity_times_mean_free_path_1e-16_ohm_m2": 23.5, "lowest_plasma_frequency_eV": 2.82, "highest_plasma_frequency_eV": 3.85, "resistivity_times_mean_free_path_along_best_axis_1e-16_ohm_m2": 20.1, "resistivity_times_mean_free_path_along_worst_axis_1e-16_ohm_m2": 35.1, "spin_polarisation_of_current_percent": -8}, "ground_state": {"method": "r²SCAN+rVV10", "program": "dft", "energy_above_hull_meV_per_atom": 41, "magnetic_order": "ferromagnetic", "kind_of_order_is_decided_in_this_method": false}, "notes_on_the_results": {"notes": ["The plasma frequency is 3.85 eV in the ab plane and 2.82 along c, with a root mean square of 3.54.", "The resistivity times λ is 20.1 × 10⁻¹⁶ Ω m² in the ab plane and 35.1 along c, with a harmonic mean of 23.5.", "The mean plasma frequency is 2.41 eV for the majority spin and 2.60 eV for the minority spin, which add in squares. In these sums the two spins have 0.23 and 0.22 states per eV and atom, with root-mean-square velocities of 5.37 and 5.94 × 10⁵ m/s. With one relaxation time, the current's spin polarisation is 8%, in favour of the minority spin.", "The remaining notes are on the crystal's structure and ground state.", "The magnetic order is undecided, since the lowest states are too close to rank with confidence. DFT often gives a metal weak moments that the real one lacks, so this one's may not be real."]}, "run_times": {"this_property": ["r²SCAN+rVV10 single point with band energies, 10 runs (16 atoms, 8×8×8 k-mesh, spin-polarised): from 88 s (bands at 49 k-points) to 3.5 min (bands at 320 k-points) on 16 vCPUs, summing to 25 min.", "BoltzTraP2, band interpolation and Boltzmann transport, 5 runs (16 atoms, 12 bands): from 5 s (344 irreducible k-points) to 8 s (891 irreducible k-points) on 4 vCPUs (Intel Xeon), summing to 33 s.", "Together these used 6.8 vCPU-hours."]}}